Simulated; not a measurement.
{"formula": "YbPO4", "space_group": "I4_1/amd", "property": "a calculation that gave no result", "of": "the phonon spectrum, its stability, and the vibrational entropy and zero-point energy", "method": {"name": "harmonic phonons, starting from the crystal as relaxed in r²SCAN", "program": "dft", "settings": {"functional": "r2SCAN"}, "in_general": "Force constants come from frozen waves, after relaxing the crystal again if the functional is another, and the LO–TO splitting from Born charges. Anharmonicity is left out, so a structure that heat keeps stable can have imaginary modes. Soft modes depend strongly on the cell, and therefore on the functional. Nine in ten simple crystals' entropies lie within 6% of measured ones (76 tests; CRC Handbook; Robie and Hemingway, 1995). The DFT code gives the forces and Born charges. Our own scripts find the force constants and frequencies at the calculated wavevectors. phonopy interpolates between them, and the scripts sum over its modes."}, "notes": ["Its times may leave out other runs that it had begun."], "structure": {"origin_choice": 2, "cell": {"a": 6.823, "c": 5.974}, "sites": [["Yb", "4a", 0, 0.75, 0.125], ["P", "4b", 0, 0.25, 0.375], ["O", "16h", 0, 0.0738, 0.2138]], "relaxed_in": "r²SCAN", "starting_structure": "a measured one from the Crystallography Open Database"}, "notes_on_the_results": {"notes": ["It was stopped before it finished."]}, "run_times": {"this_calculation": ["r²SCAN single point (24 atoms, 240 k-points, spin-polarised): 2.1 min on 16 vCPUs (AMD EPYC).", "r²SCAN single point, 45 runs (spin-polarised): from 9.4 min (24 atoms, 240 k-points) to 76 min (48 atoms, 120 k-points) on 32 vCPUs, summing to 16 h.", "r²SCAN single point, with its SCF unconverged, 349 runs (spin-polarised): from 7.9 min (24 atoms, 240 k-points) to 2.3 h (48 atoms, 120 k-points) on 16 vCPUs, summing to 293 h.", "PBEsol+U single point, 4 runs (24 atoms, spin-polarised): from 10 s (18 k-points, light settings) to 62 s (32 k-points) on 4 vCPUs (AMD EPYC), summing to 1.8 min.", "PBEsol+U search for the lowest filling of the orbitals, 2 runs (24 atoms, 16 k-points, spin-polarised, light settings): 79 s to 4.6 min each on 4 vCPUs (AMD EPYC).", "PBEsol+U relaxation, 3 runs (24 atoms, spin-polarised): from 2.4 min (32 k-points, 8 steps) to 3.5 min (32 k-points, 5 steps) on 16 vCPUs (AMD EPYC), summing to 8.8 min.", "PBEsol+U single point with band energies, 2 runs (24 atoms, 128 k-points, spin-polarised): 55 s (bands at 75 k-points) and 1.7 min (bands at 27 k-points) on 16 vCPUs.", "PBEsol+U DFPT permittivity and Born charges with their ground state (24 atoms, 63 k-points, 128-point k-mesh for the field's response in a reduced basis, spin-polarised): 6.6 min on 16 vCPUs (Intel Xeon).", "Together these used 5204 vCPU-hours."]}}